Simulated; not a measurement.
{"formula": "BaRhRuO6", "space_group": "P312", "property": "effective masses", "method": {"name": "r²SCAN without spin–orbit coupling or phonons, as the bare bands' conductivity masses, averaged over each edge's carriers at 300 K", "program": "The DFT code and BoltzTraP2 26.3.1", "known_error": "Our tests don't cover masses that fail their checks, or that are from a gap under 0.1 eV."}, "notes": ["Carrier masses, by BoltzTraP2 on the DFT code's bands in r²SCAN without spin–orbit coupling, whose gap is 0.09 eV. They are averaged over the carriers in all of a band edge's valleys at 300 K, with one relaxation time. The figures in these notes are only a guide, and aren't given as values.", "The remaining notes are on the crystal's structure and ground state.", "The ground state leaves out spin–orbit coupling, which is strong on Rh and Ru, and can change or remove the moments, and with them the order and any gap.", "r²SCAN can choose the wrong magnetic order, or give one to a crystal that really has none."], "caution": "Some of these results are doubtful; see the notes after them.", "structure": {"cell": {"a": 5.246, "c": 5.595}, "sites": [["Ba", "1a", 0, 0, 0], ["Rh", "1d", "1/3", "2/3", 0.5], ["Ru", "1f", "2/3", "1/3", 0.5], ["O", "6l", 0.3936, 0.0052, 0.3091]], "relaxed_in": "r²SCAN", "starting_structure": "a calculated one from the Alexandria database"}, "values": {"electron_mass_mₑ": null, "hole_mass_mₑ": null}, "ground_state": {"method": "r²SCAN", "program": "dft", "energy_above_hull_meV_per_atom": 21, "magnetic_order": "antiferromagnetic"}, "notes_on_the_results": {"notes": ["Electrons: 0.59 mₑ in the ab plane and 44.1 along c, with a harmonic mean of 0.88. Their density-of-states mass, with all bands and valleys, is 2.06 mₑ. Two bands of one spin meet at the edge.", "Holes: 0.44 mₑ in the ab plane and 29.7 along c, with a harmonic mean of 0.65. Their density-of-states mass, with all bands and valleys, is 1.60 mₑ. At the edge's own wavevector, the next band of its spin lies 0.33 eV lower. Among the states within 0.1 eV of the edge, that vertical distance falls to about 0.24 eV.", "The magnetic cell is twice as large as the crystal's primitive cell. That folds the bands, so the next band can be the same one, brought from another wavevector.", "With a gap under 0.1 eV the masses are unsure, since a slight error in the levels could close it, or change a light mass greatly.", "The remaining notes are on the crystal's structure and ground state.", "Without a U, the gap in r²SCAN of a compound with moments on an open d shell can be several times too narrow."]}, "run_times": {"this_property": ["r²SCAN single point with band energies, 7 runs (18 atoms, 500 k-points, spin-polarised): from 34 s (bands at 8 k-points) to 1.7 min (bands at 226 k-points) on 16 vCPUs (AMD EPYC), summing to 7.5 min.", "BoltzTraP2, band interpolation and Boltzmann transport (18 atoms, 10 bands, 383 irreducible k-points): 28 s on 4 vCPUs (AMD EPYC).", "Together these used 2.0 vCPU-hours."]}}